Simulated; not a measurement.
{"formula": "MnCuSb", "space_group": "F-43m", "property": "orbital make-up of the electronic states", "method": {"name": "r²SCAN, with Löwdin's projections of the states", "program": "our DFT code", "known_error": "In our tests on 61 crystals, our DFT code and VASP agreed within 0.05 eV on a centre and 1 point on a share nine times in ten, but another choice of orbitals often changes a share by 10 to 60% of itself, and typically moves a centre by 0.1 eV, or by 0.3 for an early metal's d and 0.7 for a metal's p."}, "notes": ["Our DFT code projects the states on free atoms' orbitals, made orthogonal by Löwdin's method, and our own script averages over energy, so counts and shares are approximate.", "A shell's centre is the mean energy of the middle 80% of its filled states, over all its element's atoms, and its marks are the means around their 10% and 90% points. Its count includes its share of the bonds, so a formally empty shell has one too.", "Energies are from the Fermi level, and states are counted down to −12 eV, or −17 for Sb 5s and Sb 5p. A shell may have gaps between its marks, so its centre is a mean and needn't be a level. Weight in a distant band can pull a mark far out, and the centre too.", "Densities of states are of both spins, and are converged to about 5%, except beside narrow peaks and in dips. Those at the Fermi level are averaged over about 0.1 eV, so beside a steep edge they take in its tail.", "The rest of the states lies in shells that aren't named, such as most elements' outer s, or in no orbital, as between the atoms. Most metals' empty p shells aren't projected on, so their neighbours' counts and shares take in part of that weight.", "These states are calculated without spin–orbit coupling, which would split Sb 5p.", "The remaining notes are on the crystal's structure and ground state.", "r²SCAN can give a metal moments that are too large, or that the real one lacks, and can choose the wrong order.", "r²SCAN's large moments on Mn made several metals' volumes over 5% too large in our tests."], "structure": {"cell": {"a": 6.086}, "sites": [["Mn", "4a", 0, 0, 0], ["Cu", "4c", 0.25, 0.25, 0.25], ["Sb", "4b", 0.5, 0.5, 0.5]], "relaxed_in": "r²SCAN", "starting_structure": "a calculated one from the Materials Project"}, "values": {"filled_shells": {"Mn 3d": {"electrons_per_atom": 5.5, "centre_eV": -3.81, "lower_mark_eV": -5.1, "upper_mark_eV": -2.0}, "Cu 3d": {"electrons_per_atom": 9.7, "centre_eV": -4.08, "lower_mark_eV": -5.0, "upper_mark_eV": -2.9}, "Sb 5s": {"electrons_per_atom": 1.7, "centre_eV": -10.24, "lower_mark_eV": -11.4, "upper_mark_eV": -4.7}, "Sb 5p": {"electrons_per_atom": 4.2, "centre_eV": -3.81, "lower_mark_eV": -6.4, "upper_mark_eV": -1.1}}, "states_at_the_fermi_level_per_eV_per_atom": 0.091, "mean_states_per_eV_per_atom_in_ranges_from_the_fermi_level": {"−1.5 to 0 eV": 0.29, "−0.3 to 0 eV": 0.19, "0 to 0.3 eV": 0.077, "0 to 1.5 eV": 0.7}, "shares_at_the_fermi_level_percent": {"Sb 5p": 31, "Mn 3d": 26, "Cu 3d": 10, "Sb 5s": 4, "the rest": 29}, "states_at_the_fermi_level_per_eV_per_atom_of_its_element": {"Mn 3d": 0.072, "Cu 3d": 0.028, "Sb 5s": 0.01, "Sb 5p": 0.085}}, "ground_state": {"method": "r²SCAN", "program": "our DFT code", "energy_above_hull_meV_per_atom": 28, "magnetic_order": "antiferromagnetic"}, "notes_on_the_results": {"notes": ["Within 1.5 eV of the Fermi level the density of states, per eV and atom and averaged over about 0.1 eV, is highest (1.62) at +1.35 eV. Within 1.5 eV of the Fermi level it is lowest (0.068) at +0.05 eV."]}, "run_times": {"this_property": ["Our DFT code, r²SCAN single point with density of states (6 atoms, 384 k-points, 2,475-point k-mesh for the density of states, spin-polarised): 35 s on 16 vCPUs (AMD EPYC)."]}}